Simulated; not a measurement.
{"formula": "MgHgSn2As4", "space_group": "I-4", "property": "point defect", "of": {"defect": "Hg on Mg's site"}, "method": {"name": "HSE06 supercell at one k-point, with the atoms held where r²SCAN+rVV10 left them after a search in PBEsol, and corrected for its size", "program": "VASP 6.6.1, with our DFT code for the band gap and the permittivities, and pydefect 0.10.1 for the correction"}, "notes": ["An electron that might trap itself beside it wasn't sought. Only the nearest neighbours are listed, so longer bonds may be left out.", "The remaining notes are on the crystal's structure and ground state.", "The ground state's two gaps alone don't show whether spin–orbit coupling has inverted the bands."], "caution": "Some of these results are doubtful; see the notes after them.", "structure": {"cell": {"a": 6.095, "c": 11.921}, "sites": [["Mg", "2a", 0, 0, 0], ["Hg", "2c", 0, 0.5, 0.25], ["Sn", "2b", 0, 0, 0.5], ["Sn", "2d", 0, 0.5, 0.75], ["As", "8g", 0.2467, 0.2518, 0.8766]], "relaxed_in": "r²SCAN+rVV10", "starting_structure": "a calculated one from the Open Quantum Materials Database"}, "values": {"host_band_gap_eV": 0.46, "stable_charges": [0], "transition_levels": []}, "ground_state": {"method": "r²SCAN+rVV10", "program": "our DFT code", "energy_above_hull_meV_per_atom": 13, "magnetic_order": "none"}, "notes_on_the_results": {"notes": ["Charges from +2 to −2 were calculated, in a supercell of 48 atoms whose images lie 11.3 Å apart. There, at one mean-value k-point, away from Γ, VASP relaxed 15 defect structures with PBEsol, and then, with r²SCAN+rVV10, the best at each charge that the defect held. A relaxation stops, often at its first step in the second functional, once it is predicted to gain under 4 meV more in the first or 8 meV in the second, and that gain is counted. One that runs out of steps may have up to 50 meV left. The size correction (after Kumagai and Oba) uses a static permittivity of 15.8 to 17.1 by axis, from our DFT code's perturbation theory with r²SCAN. That functional gives this crystal a direct gap of only 0.19 eV, so the permittivity is a rough one, from a coarse k-mesh that avoids the points of high symmetry.", "VASP then ran HSE06 on one of the defect's structures and on the perfect cell, with the atoms held. Those are the states that were stable in r²SCAN or might become so, and the hybrid hasn't tested any other charge. The valence-band top is the perfect cell's highest level, moved by r²SCAN's step from its k-point to the true top, and the gap of 0.5 eV is HSE06's by our DFT code. These values leave out spin–orbit coupling, which narrows the ground state's gap by 0.09 eV.", "The defect is neutral at every Fermi level, with no level found in the gap. No positive state was found to be stable in the gap. No negative state was found to be stable in the gap.", "Counting from the valence-band top, the study from r²SCAN+rVV10's energies, in the same gap, has no level in the gap.", "At a charge of 0, it has 4 As at 2.62 Å, where Mg had 4 As at 2.60 Å.", "The remaining notes are on the crystal's structure and ground state.", "In r²SCAN+rVV10, a gap as narrow as this crystal's is often half the real one, or less."], "on_the_method": {"known_error": "This sort of defect wasn't checked systematically, but donors' levels deeper than 0.1 eV were 0.3 eV from measured ones on average, and anion vacancies' 0.5 eV."}}, "run_times": {"this_property": ["Our DFT code, r²SCAN single point, 2 runs (8 atoms): 10 s (4×4×4 k-mesh) and 21 s (200 k-points) on 4 vCPUs (Intel Xeon Platinum 8259CL).", "Our DFT code, r²SCAN single point with band energies, 3 runs (8 atoms, 5×5×5 k-mesh): from 15 s (bands at 3 k-points) to 30 s (bands at 97 k-points) on 4 vCPUs (Intel Xeon), summing to 62 s.", "Our DFT code, HSE06 single point (8 atoms, 75 k-points): 71 s on 16 vCPUs (AMD EPYC).", "Our DFT code, HSE06 single point with band energies (8 atoms, 75 k-points, bands at 3 k-points): 2.0 min on 16 vCPUs (AMD EPYC).", "Our DFT code, r²SCAN single point with band energies (8 atoms, 75 k-points, bands at 4 k-points): 12 s on 4 vCPUs (AMD EPYC).", "Our DFT code, r²SCAN DFPT permittivity and Born charges with their ground state (8 atoms, 4×4×4 k-mesh): 3.4 min on 16 vCPUs (AMD EPYC).", "Our DFT code, r²SCAN DFPT Γ-point phonons with their ground state (8 atoms, 4×4×4 k-mesh): 11 min on 16 vCPUs (AMD EPYC).", "pydefect, finite-size charge corrections, 12 runs: 2 to 3 s each on 4 vCPUs (AMD EPYC), summing to 29 s.", "Its runs, timed or not, include those on the perfect crystal, and the semilocal search for the defect's structures."]}}